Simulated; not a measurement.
{"formula": "MgAl2Si6O16", "space_group": "P1", "property": "electronic permittivity and Born charges", "method": {"name": "HSE06 perturbation theory, with the ions held, on the structure from r²SCAN", "program": "dft", "known_error": "In our tests of HSE06 on 19 crystals without moments, the electronic permittivity was typically 2% from the measured one, and at worst 35% too low."}, "notes": ["The indices and the reflectance, at normal incidence, hold well below the gap and above the vibrations, and the polarisability is by Clausius and Mossotti's relation. A single permittivity is a mean over directions, and the single index and the reflectance follow from the mean electronic permittivity. The principal indices are listed lowest first, and the birefringence is their spread.", "Tensors have x along a and y in the plane of a and b, and a Born tensor is that of the atom at its site's listed position, with a row for each direction of the field. An element's sites are numbered in the structure's order.", "The structure's stability wasn't tested in HSE06.", "The remaining notes are on the crystal's structure and ground state.", "The gap in r²SCAN is typically 20 to 30% too narrow, by our tests."], "values": {"electronic_permittivity": 2.24, "refractive_index": 1.5, "principal_refractive_indices": [1.491, 1.495, 1.503], "birefringence": 0.011, "reflectance_below_the_gap": 0.04, "electronic_polarisability_Å3_per_formula_unit": 24.0, "electronic_permittivity_tensor": [[2.23, 0, 0], [0, 2.24, 0.01], [0, 0.01, 2.25]], "born_charges_e": [{"site": "Mg", "mean": 1.98, "tensor": [[2.0, 0.1, 0.03], [0.15, 1.86, 0.1], [0.12, 0.02, 2.08]]}, {"site": "Al1", "mean": 2.67, "tensor": [[2.49, -0.04, -0.14], [0.19, 2.65, -0.26], [-0.25, 0.03, 2.89]]}, {"site": "Al2", "mean": 2.72, "tensor": [[2.65, 0.13, -0.19], [0.02, 2.92, 0.1], [0.06, -0.02, 2.6]]}, {"site": "Si1", "mean": 3.37, "tensor": [[3.42, -0.01, 0.05], [0.24, 3.28, 0.22], [-0.04, 0.23, 3.4]]}, {"site": "Si2", "mean": 3.26, "tensor": [[3.25, 0.22, -0.23], [-0.04, 3.26, -0.19], [0.04, 0.27, 3.27]]}, {"site": "Si3", "mean": 3.12, "tensor": [[3.02, -0.19, 0.15], [-0.07, 3.1, -0.06], [-0.25, -0.01, 3.25]]}, {"site": "Si4", "mean": 3.13, "tensor": [[3.26, 0.04, 0.05], [-0.1, 3.15, 0.34], [0.18, 0.14, 2.99]]}, {"site": "Si5", "mean": 3.48, "tensor": [[3.41, 0.13, 0.06], [-0.25, 3.51, 0.22], [0.15, 0.02, 3.52]]}, {"site": "Si6", "mean": 3.27, "tensor": [[3.24, -0.06, 0.13], [0.17, 3.27, -0.06], [-0.12, -0.28, 3.3]]}, {"site": "O1", "mean": -1.7, "tensor": [[-2.05, -0.42, -0.48], [-0.45, -1.4, -0.08], [-0.51, -0.04, -1.65]]}, {"site": "O2", "mean": -1.67, "tensor": [[-1.18, -0.23, 0.15], [-0.32, -2.41, 0.47], [0.19, 0.41, -1.41]]}, {"site": "O3", "mean": -1.62, "tensor": [[-1.2, 0.09, 0.25], [0.07, -1.31, -0.32], [0.41, -0.46, -2.34]]}, {"site": "O4", "mean": -1.68, "tensor": [[-1.03, 0.04, 0.12], [0.04, -1.42, -0.57], [0.13, -0.66, -2.58]]}, {"site": "O5", "mean": -1.71, "tensor": [[-2.28, 0.46, -0.12], [0.46, -1.22, 0.06], [-0.14, 0.09, -1.62]]}, {"site": "O6", "mean": -1.7, "tensor": [[-1.13, -0.14, 0.05], [-0.08, -2.6, 0.6], [0.06, 0.47, -1.37]]}, {"site": "O7", "mean": -1.77, "tensor": [[-2.56, -0.67, -0.7], [-0.69, -1.36, -0.33], [-0.74, -0.32, -1.4]]}, {"site": "O8", "mean": -1.71, "tensor": [[-2.42, -0.56, 0.69], [-0.57, -1.3, 0.24], [0.66, 0.23, -1.41]]}, {"site": "O9", "mean": -1.6, "tensor": [[-1.94, 0.51, 0.31], [0.53, -1.45, -0.09], [0.3, -0.08, -1.41]]}, {"site": "O10", "mean": -1.73, "tensor": [[-1.06, 0.12, 0.01], [0.26, -2.74, -0.74], [0.02, -0.66, -1.39]]}, {"site": "O11", "mean": -1.69, "tensor": [[-1.43, -0.04, -0.26], [-0.03, -1.35, 0.26], [-0.35, 0.37, -2.28]]}, {"site": "O12", "mean": -1.71, "tensor": [[-1.05, 0.1, -0.12], [0.11, -1.37, 0.57], [-0.11, 0.64, -2.73]]}, {"site": "O13", "mean": -1.67, "tensor": [[-2.08, -0.44, 0.34], [-0.47, -1.41, 0.17], [0.33, 0.17, -1.52]]}, {"site": "O14", "mean": -1.64, "tensor": [[-1.14, -0.06, -0.09], [-0.07, -2.4, -0.55], [-0.1, -0.4, -1.39]]}, {"site": "O15", "mean": -1.67, "tensor": [[-2.11, 0.53, 0.55], [0.52, -1.47, -0.19], [0.55, -0.17, -1.44]]}, {"site": "O16", "mean": -1.74, "tensor": [[-2.08, 0.4, -0.59], [0.38, -1.78, 0.08], [-0.57, 0.02, -1.36]]}]}, "structure": {"cell": {"a": 5.103, "b": 8.197, "c": 8.265, "alpha": 88.02, "beta": 89.12, "gamma": 85.61}, "sites": [["Mg", "1a", -0.0093, -0.0064, 0.0057], ["Al", "1a", 0.0727, 0.0368, 0.6625], ["Al", "1a", 0.7637, 0.7348, 0.1913], ["Si", "1a", 0.1948, 0.4015, 0.5255], ["Si", "1a", 0.2683, 0.2539, 0.189], ["Si", "1a", 0.267, 0.8916, 0.3342], ["Si", "1a", 0.5765, 0.8895, 0.831], ["Si", "1a", 0.7009, 0.5427, 0.6767], ["Si", "1a", 0.765, 0.3877, 0.029], ["O", "1a", 0.0564, 0.8386, 0.2008], ["O", "1a", 0.1326, 0.2325, 0.6097], ["O", "1a", 0.1253, 0.9094, 0.5055], ["O", "1a", 0.2293, 0.3823, 0.3297], ["O", "1a", 0.2721, 0.9643, 0.8332], ["O", "1a", 0.343, 0.071, 0.2556], ["O", "1a", 0.4622, 0.464, 0.593], ["O", "1a", 0.4892, 0.3058, 0.0601], ["O", "1a", 0.5293, 0.7732, 0.3385], ["O", "1a", 0.6112, 0.7278, 0.7257], ["O", "1a", 0.6708, 0.8537, 0.0152], ["O", "1a", 0.7875, 0.4357, 0.8398], ["O", "1a", 0.7772, 0.0251, 0.7731], ["O", "1a", 0.8087, 0.5334, 0.1419], ["O", "1a", 0.9533, 0.5393, 0.5555], ["O", "1a", 0.9974, 0.2367, 0.0783]], "relaxed_in": "r²SCAN", "starting_structure": "a calculated one from the Alexandria database"}, "ground_state": {"method": "r²SCAN", "program": "dft", "energy_above_hull_meV_per_atom": 57, "magnetic_order": "none"}, "run_times": {"this_property": ["HSE06 single point (25 atoms, 8 k-points): 27 s on 16 vCPUs (Intel Xeon).", "HSE06 DFPT permittivity and Born charges with their ground state (25 atoms, 8 k-points, further k-points of its own for the field's response): 1.8 min on 16 vCPUs (Intel Xeon).", "Together these used 36 vCPU-minutes."]}}